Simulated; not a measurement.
{"formula": "La6Au2ON", "space_group": "P2_1/c", "property": "orbital make-up of the electronic states", "method": {"name": "r²SCAN+rVV10, with Löwdin's projections of the states", "program": "our DFT code", "known_error": "In our tests on 61 crystals, our DFT code and VASP agreed within 0.05 eV on a centre and 1 point on a share nine times in ten, but another choice of orbitals often changes a share by 10 to 60% of itself, and typically moves a centre by 0.1 eV, or by 0.3 for an early metal's d and 0.7 for a metal's p."}, "notes": ["Our DFT code projects the states on free atoms' orbitals, made orthogonal by Löwdin's method, and our own script averages over energy, so counts and shares are approximate.", "A shell's centre is the mean energy of the middle 80% of its filled states, over all its element's atoms, and its marks are the means around their 10% and 90% points. Its count includes its share of the bonds, so a formally empty shell has one too.", "What a shell has below the lowest energy that is counted, as in the 2s bands of N, O and F, is left out, so its count can be short.", "Energies are from the Fermi level, and states are counted down to −12 eV. A shell may have gaps between its marks, so its centre is a mean and needn't be a level. Weight in a distant band can pull a mark far out, and the centre too.", "Densities of states are of both spins, and are converged to about 5%, except beside narrow peaks and in dips. Those at the Fermi level are averaged over about 0.1 eV, so beside a steep edge they take in its tail.", "The rest of the states lies in shells that aren't named, such as most elements' outer s, or in no orbital, as between the atoms. Most metals' empty p shells aren't projected on, so their neighbours' counts and shares take in part of that weight.", "The d shell of La is wide enough to take in part of the neighbours' states, so its weight in the filled states and at the Fermi level can be too high.", "The f shell of La is empty in the free atom, so its count is mixed in from other states, and its weight in the filled states and at the Fermi level depends much on the projection.", "These states are calculated without spin–orbit coupling, which would split Au 5d."], "values": {"filled_shells": {"La 5d": {"electrons_per_atom": 2.0, "centre_eV": -1.96, "lower_mark_eV": -5.1, "upper_mark_eV": -0.3}, "La 4f": {"electrons_per_atom": 0.2, "centre_eV": -2.39, "lower_mark_eV": -5.1, "upper_mark_eV": -0.3}, "Au 5d": {"electrons_per_atom": 9.4, "centre_eV": -4.99, "lower_mark_eV": -5.2, "upper_mark_eV": -4.8}, "O 2p": {"electrons_per_atom": 4.8, "centre_eV": -5.13, "lower_mark_eV": -5.4, "upper_mark_eV": -4.1}, "N 2p": {"electrons_per_atom": 3.9, "centre_eV": -3.18, "lower_mark_eV": -3.7, "upper_mark_eV": -2.9}}, "states_at_the_fermi_level_per_eV_per_atom": 0.62, "mean_states_per_eV_per_atom_in_ranges_from_the_fermi_level": {"−1.5 to 0 eV": 0.67, "−0.3 to 0 eV": 0.6, "0 to 0.3 eV": 0.58, "0 to 1.5 eV": 1.07}, "shares_at_the_fermi_level_percent": {"La 5d": 74, "La 4f": 7, "Au 5d": 3, "N 2p": 1, "the rest": 15}, "states_at_the_fermi_level_per_eV_per_atom_of_its_element": {"La 5d": 0.76, "La 4f": 0.073, "Au 5d": 0.087, "O 2p": 0.025, "N 2p": 0.049}}, "structure": {"cell": {"a": 6.881, "b": 7.269, "c": 12.192, "beta": 124.14}, "sites": [["La", "4e", 0.1541, 0.2051, 0.4507], ["La", "4e", 0.2529, 0.7088, 0.4519], ["La", "4e", 0.3563, 0.0218, 0.2528], ["Au", "4e", 0.2103, 0.0684, 0.7489], ["O", "2a", 0, 0, 0], ["N", "2d", 0.5, 0, 0.5]], "relaxed_in": "r²SCAN+rVV10", "starting_structure": "a calculated one from the Alexandria database"}, "ground_state": {"method": "r²SCAN+rVV10", "program": "our DFT code", "energy_above_hull_meV_per_atom": 11, "magnetic_order": "none"}, "notes_on_the_results": {"notes": ["Within 1.5 eV of the Fermi level the density of states, per eV and atom and averaged over about 0.1 eV, is highest (1.56) at +1.40 eV. Within 1.5 eV of the Fermi level it is lowest (0.47) at −1.35 eV."]}, "run_times": {"this_property": ["Our DFT code, r²SCAN+rVV10 single point with density of states (20 atoms, 100 k-points, 630-point k-mesh for the density of states): 3.7 min on 16 vCPUs (Intel Xeon)."]}}